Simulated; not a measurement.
{"series": "Ions by the loss of F from SiF2Iₙ, in the gas", "what_changes": "the number of I ligands, n", "about": "These values are gathered from the members' own records, and the series may have further members that aren't given here. A pair of members is compared in the methods that have both. The methods disagree on it if two put it in opposite orders, each by more than any stated margin, and it's otherwise too close to tell if one is within that margin. Signs are counted likewise. A percentage is null where the mean size is within the margin. Agreement between methods doesn't show that they're right.", "quantities": [{"quantity": "the threshold at 0 K of dissociative attachment, with the electron on what is lost, in eV", "methods_and_checks": ["A threshold is the least energy that an electron has to bring for the parts at rest, with no barrier or resonance calculated, and a negative one means that the step gives out energy. Single points in PySCF, in a triple-zeta basis with diffuse functions (quadruple zeta for CCSD(T)), on ωB97X-D3(BJ) structures, with a shared spin–orbit shift and, unless the value is vertical, zero-point energy. A member may never have been made. Each ion has the lowest form that any start reached. Other isomers weren't searched for, and may lie lower. Thresholds of attachment aren't checked against measurements."], "members": [{"member": "e⁻ + SiF2 → SiF + F⁻", "ωB97M-V": 3.33, "PBE0-D3(BJ)": 3.17, "r²SCAN-D4": 3.23, "B2GP-PLYP-D3(BJ)": 3.19, "CCSD(T)": 3.28}, {"member": "e⁻ + SiF2I → SiFI + F⁻", "ωB97M-V": 1.17, "PBE0-D3(BJ)": 1.44, "r²SCAN-D4": 1.62, "B2GP-PLYP-D3(BJ)": 1.32, "CCSD(T)": 1.32}, {"member": "e⁻ + SiF2I2 → SiFI2 + F⁻", "ωB97M-V": 3.14, "PBE0-D3(BJ)": 2.95, "r²SCAN-D4": 2.99, "B2GP-PLYP-D3(BJ)": 3.01, "CCSD(T)": 3.15}], "agreement": {"margin": 0.05, "all methods": {"on_each_member's_sign": {"agree": 3, "disagree": 0}, "on_each_pair's_order": {"agree": 3, "disagree": 0}}, "PBE0-D3(BJ) against ωB97M-V": {"on_each_member's_sign": {"agree": 3, "disagree": 0}, "on_each_pair's_order": {"agree": 3, "disagree": 0}, "mean_difference": -0.0267, "mean_absolute_difference_as_percent_of_the_mean_size": 8.1, "mean_absolute_difference_in_changes_between_members_as_percent_of_their_mean_size": 21.3}, "r²SCAN-D4 against ωB97M-V": {"on_each_member's_sign": {"agree": 3, "disagree": 0}, "on_each_pair's_order": {"agree": 3, "disagree": 0}, "mean_difference": 0.0667, "mean_absolute_difference_as_percent_of_the_mean_size": 9.2, "mean_absolute_difference_in_changes_between_members_as_percent_of_their_mean_size": 27.8}, "B2GP-PLYP-D3(BJ) against ωB97M-V": {"on_each_member's_sign": {"agree": 3, "disagree": 0}, "on_each_pair's_order": {"agree": 3, "disagree": 0}, "mean_difference": -0.04, "mean_absolute_difference_as_percent_of_the_mean_size": 5.5, "mean_absolute_difference_in_changes_between_members_as_percent_of_their_mean_size": 13.4}, "CCSD(T) against ωB97M-V": {"on_each_member's_sign": {"agree": 3, "disagree": 0}, "on_each_pair's_order": {"agree": 3, "disagree": 0}, "mean_difference": 0.0367, "mean_absolute_difference_as_percent_of_the_mean_size": 2.7, "mean_absolute_difference_in_changes_between_members_as_percent_of_their_mean_size": 9.3}}}, {"quantity": "the threshold at 0 K of dissociative ionisation, in eV", "methods_and_checks": ["A threshold is the least energy that an electron has to bring for the parts at rest, with no barrier or resonance calculated, and a negative one means that the step gives out energy. Single points in PySCF, in a triple-zeta basis with diffuse functions (quadruple zeta for CCSD(T)), on ωB97X-D3(BJ) structures, with a shared spin–orbit shift and, unless the value is vertical, zero-point energy. A member may never have been made. Each ion has the lowest form that any start reached. Other isomers weren't searched for, and may lie lower. The check that follows covers only the members that are marked as within it. On 16 measured thresholds of dissociative ionisation (of halomethanes, three hydrides and three carbonyls), ωB97M-V is off by a mean of 0.25 eV (2.1%), which passes the limit of 3% that was set beforehand, as do its trends."], "members": [{"member": "e⁻ + SiF2 → SiF⁺ + F + 2 e⁻", "ωB97M-V": 13.83, "PBE0-D3(BJ)": 13.92, "r²SCAN-D4": 14.08, "B2GP-PLYP-D3(BJ)": 13.88, "CCSD(T)": 13.98}, {"member": "e⁻ + SiF2I → SiFI⁺ + F + 2 e⁻", "ωB97M-V": 13.98, "PBE0-D3(BJ)": 13.98, "r²SCAN-D4": 14.11, "B2GP-PLYP-D3(BJ)": 14.01, "CCSD(T)": 14.09}, {"member": "e⁻ + SiF2I2 → SiFI2⁺ + F + 2 e⁻", "ωB97M-V": 13.99, "PBE0-D3(BJ)": 13.82, "r²SCAN-D4": 13.94, "B2GP-PLYP-D3(BJ)": 13.87, "CCSD(T)": 14.01}], "agreement": {"margin": 0.05, "all methods": {"on_each_member's_sign": {"agree": 3, "disagree": 0}, "on_each_pair's_order": {"agree": 0, "disagree": 1, "too_close_to_tell": 2}}, "PBE0-D3(BJ) against ωB97M-V": {"on_each_member's_sign": {"agree": 3, "disagree": 0}, "on_each_pair's_order": {"agree": 1, "disagree": 1, "too_close_to_tell": 1}, "mean_difference": -0.0267, "mean_absolute_difference_as_percent_of_the_mean_size": 0.6, "mean_absolute_difference_in_changes_between_members_as_percent_of_their_mean_size": 162.5}, "r²SCAN-D4 against ωB97M-V": {"on_each_member's_sign": {"agree": 3, "disagree": 0}, "on_each_pair's_order": {"agree": 0, "disagree": 1, "too_close_to_tell": 2}, "mean_difference": 0.11, "mean_absolute_difference_as_percent_of_the_mean_size": 1.0, "mean_absolute_difference_in_changes_between_members_as_percent_of_their_mean_size": 187.5}, "B2GP-PLYP-D3(BJ) against ωB97M-V": {"on_each_member's_sign": {"agree": 3, "disagree": 0}, "on_each_pair's_order": {"agree": 1, "disagree": 0, "too_close_to_tell": 2}, "mean_difference": -0.0133, "mean_absolute_difference_as_percent_of_the_mean_size": 0.5, "mean_absolute_difference_in_changes_between_members_as_percent_of_their_mean_size": 106.3}, "CCSD(T) against ωB97M-V": {"on_each_member's_sign": {"agree": 3, "disagree": 0}, "on_each_pair's_order": {"agree": 1, "disagree": 0, "too_close_to_tell": 2}, "mean_difference": 0.0933, "mean_absolute_difference_as_percent_of_the_mean_size": 0.7, "mean_absolute_difference_in_changes_between_members_as_percent_of_their_mean_size": 81.3}}}, {"quantity": "the threshold at 0 K of dissociative attachment, with the electron on what remains, in eV", "methods_and_checks": ["A threshold is the least energy that an electron has to bring for the parts at rest, with no barrier or resonance calculated, and a negative one means that the step gives out energy. Single points in PySCF, in a triple-zeta basis with diffuse functions (quadruple zeta for CCSD(T)), on ωB97X-D3(BJ) structures, with a shared spin–orbit shift and, unless the value is vertical, zero-point energy. A member may never have been made. Each ion has the lowest form that any start reached. Other isomers weren't searched for, and may lie lower. Thresholds of attachment aren't checked against measurements."], "members": [{"member": "e⁻ + SiF2 → SiF⁻ + F", "ωB97M-V": 5.92, "PBE0-D3(BJ)": 5.44, "r²SCAN-D4": 5.49, "B2GP-PLYP-D3(BJ)": 5.78, "CCSD(T)": 5.79}, {"member": "e⁻ + SiF2I → SiFI⁻ + F", "ωB97M-V": 3.43, "PBE0-D3(BJ)": 3.38, "r²SCAN-D4": 3.58, "B2GP-PLYP-D3(BJ)": 3.54, "CCSD(T)": 3.51}, {"member": "e⁻ + SiF2I2 → SiFI2⁻ + F", "ωB97M-V": 3.24, "PBE0-D3(BJ)": 3.18, "r²SCAN-D4": 3.37, "B2GP-PLYP-D3(BJ)": 3.34, "CCSD(T)": 3.38}], "agreement": {"margin": 0.05, "all methods": {"on_each_member's_sign": {"agree": 3, "disagree": 0}, "on_each_pair's_order": {"agree": 3, "disagree": 0}}, "PBE0-D3(BJ) against ωB97M-V": {"on_each_member's_sign": {"agree": 3, "disagree": 0}, "on_each_pair's_order": {"agree": 3, "disagree": 0}, "mean_difference": -0.197, "mean_absolute_difference_as_percent_of_the_mean_size": 4.7, "mean_absolute_difference_in_changes_between_members_as_percent_of_their_mean_size": 16.0}, "r²SCAN-D4 against ωB97M-V": {"on_each_member's_sign": {"agree": 3, "disagree": 0}, "on_each_pair's_order": {"agree": 3, "disagree": 0}, "mean_difference": -0.05, "mean_absolute_difference_as_percent_of_the_mean_size": 5.6, "mean_absolute_difference_in_changes_between_members_as_percent_of_their_mean_size": 21.6}, "B2GP-PLYP-D3(BJ) against ωB97M-V": {"on_each_member's_sign": {"agree": 3, "disagree": 0}, "on_each_pair's_order": {"agree": 3, "disagree": 0}, "mean_difference": 0.0233, "mean_absolute_difference_as_percent_of_the_mean_size": 2.8, "mean_absolute_difference_in_changes_between_members_as_percent_of_their_mean_size": 9.3}, "CCSD(T) against ωB97M-V": {"on_each_member's_sign": {"agree": 3, "disagree": 0}, "on_each_pair's_order": {"agree": 3, "disagree": 0}, "mean_difference": 0.03, "mean_absolute_difference_as_percent_of_the_mean_size": 2.8, "mean_absolute_difference_in_changes_between_members_as_percent_of_their_mean_size": 10.1}}}]}